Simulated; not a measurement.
{"formula": "Cs3Bi2UTe6", "space_group": "C2/m", "property": "band gap", "method": {"name": "HSE06, without phonons or spin–orbit coupling", "program": "dft", "known_error": "We have no test on such magnets, and in our tests on four magnetic dioxides of actinides HSE06 missed the measured gap by 0.3 eV on average."}, "notes": ["Whether the gap is direct is judged in the zone of the magnetic cell, which is twice as large as the crystal's primitive cell and folds its bands.", "Spin–orbit coupling, which is left out, may narrow or close this gap.", "In our tests on 266 insulators with bismuth, it took 0.45 eV off the gap in the median, and up to 1.7.", "HSE06 with spin–orbit coupling isn't set up here for magnets.", "The remaining notes are on the crystal's structure and ground state.", "A partly filled 5f shell has several states in r²SCAN, and a calculation can end in one that is up to 0.1 eV per atom above the lowest, with another gap and another ranking of the magnetic orders.", "The ground state's moments on uranium are the spins alone, without the orbital moments that spin–orbit coupling brings. The real moments on uranium, and their order, may be quite different, or they may vanish.", "r²SCAN+rVV10 can choose the wrong magnetic order, or give one to a crystal that really has none."], "values": {"band_gap_eV": 1.47, "gap_type": "indirect", "least_direct_gap_eV": 1.5, "band_gap_with_spin_orbit_eV": null}, "structure": {"cell": {"a": 7.999, "b": 13.855, "c": 9.245, "beta": 106.77}, "sites": [["Cs", "2a", 0, 0, 0], ["Cs", "4g", 0, 0.334, 0], ["Bi", "4h", 0, 0.1667, 0.5], ["U", "2d", 0, 0.5, 0.5], ["Te", "4i", 0.229, 0, 0.6946], ["Te", "8j", 0.233, 0.3321, 0.6951]], "relaxed_in": "r²SCAN+rVV10", "starting_structure": "a calculated one from the Alexandria database"}, "ground_state": {"method": "r²SCAN+rVV10", "program": "dft", "energy_above_hull_meV_per_atom": 0, "band_gap_eV": 0.6, "band_gap_with_spin_orbit_eV": 0.0, "magnetic_order": "antiferromagnetic"}, "run_times": {"this_property": ["HSE06 single point with band energies, 2 runs (24 atoms, 6 k-points, bands at 8 k-points, spin-polarised): 63 to 70 min each on 32 vCPUs (Intel Xeon).", "PBEsol+U single point, 2 runs (24 atoms, 4 k-points, spin-polarised): 70 s to 5.0 min each on 4 vCPUs (Intel Xeon).", "PBEsol+U search for the lowest filling of the orbitals (24 atoms, 4 k-points, spin-polarised, light settings): 20 min on 4 vCPUs (Intel Xeon).", "Together these used 73 vCPU-hours."]}}